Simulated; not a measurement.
{"formula": "NaH2PO4", "space_group": "P2_1/c", "property": "relaxed structure and formation energy", "method": {"name": "r²SCAN", "program": "dft", "known_error": "On oxides and halides in our tests, it missed measured formation enthalpies by 0.07 eV per atom and volumes by 1% on average. Its competing phases and elements may have used any of our builds. Put on one zero, their energies agreed within 0.13 meV per atom in nine of ten, but about one magnetic run in fifty ended in another state."}, "notes": ["A learned potential took the relaxation's first steps, and DFT finished it. No distortion of lower symmetry was looked for, except any that an order of spins or orbitals brings, so the crystal may be unstable against one.", "The hull is built from a list of measured and predicted phases of these elements, in the same method. Most of those were relaxed by a learned potential and then loosely by DFT, which in a few left the potential's cell as it was.", "The formation energy leaves out zero-point energy, which matters with so much hydrogen.", "A label such as Na1 counts that element's sites, in the structure's order.", "The formation energy is relative to bcc Na, H₂ molecules, black P (measured enthalpies usually start from red P or else from white P, which lies higher) and O₂ molecules.", "The gap in r²SCAN is typically 20 to 30% too narrow, by our tests."], "values": {"formation_energy_eV_per_atom": -1.922, "energy_above_hull_meV_per_atom": 0, "cohesive_energy_eV_per_atom": 4.48, "band_gap_eV": 6.1, "gap_is_direct": false, "least_direct_gap_eV": 6.16, "density_g_per_cm3": 2.4, "volume_Å3_per_atom": 10.38, "magnetic_order": "none", "dimensions_of_bonding": 3, "is_polar": false, "nearest_neighbours_Å": {"H–O": 1.0, "P–O": 1.5, "Na–O": 2.33}, "neighbours": {"Na1": "6 O at 2.33 to 2.51 Å [NaO₆ octahedron, angles 75 to 118°]", "Na2": "7 O at 2.33 to 2.98 Å [1 more O at 3.26 Å]", "H1": "1 O at 1.02 Å, facing 1 O at 1.49 Å (O–H···O 168°)", "H2, H3 and H4": "1 O at 1.00 to 1.02 Å, facing 1 O at 1.54 to 1.62 Å (O–H···O 176 to 178°)", "P1 and P2": "4 O at 1.50 to 1.60 Å", "O1": "1 H at 1.02 Å, 1 P at 1.57 Å and 2 Na at 2.48 and 2.98 Å", "O2": "1 H at 1.02 Å, 1 P at 1.57 Å and 1 Na at 2.39 Å", "O3": "1 H at 1.49 Å (bonded to another atom), 1 P at 1.51 Å and 2 Na at 2.51 and 2.56 Å", "O4": "1 P at 1.50 Å and 3 Na (1 at 2.33 and 2 at 2.35 Å)", "O5 and O6": "1 P at 1.51 to 1.52 Å and 1 Na at 2.33 to 2.42 Å", "O7": "1 H at 1.00 Å, 1 P at 1.59 Å and 1 Na at 2.69 Å", "O8": "1 H at 1.01 Å, 1 P at 1.60 Å and 2 Na at 2.43 and 2.56 Å"}, "shortest_distances_of_other_pairs_Å": {"Na–P": 3.01, "Na–Na": 3.26}, "lowest_mixture_of_other_formulas": [{"formula": "Na2H2P2O7", "space_group": "Fddd", "share_of_atoms": 0.542, "formation_energy_eV_per_atom": -2.112, "structure_is_from": "the Materials Project"}, {"formula": "NaH2PO4·H2O", "space_group": "Pna2_1", "share_of_atoms": 0.458, "formation_energy_eV_per_atom": -1.682, "structure_is_from": "the Materials Project"}], "energy_above_that_mixture_meV_per_atom": -8}, "measured": ["Measured at an unlisted temperature: a = 6.808 Å, b = 13.491 Å, c = 7.331 Å and β = 92.88° (Choudhary et al., Chemical Physics Letters 78, 102, 1981; COD 8000213). The relaxed volume is 1.2% smaller. In the measured cell, the relaxed fractional coordinates put every atom within 0.05 Å of its measured place.", "Measured: density 2.36 g/cm³.", "Measured: formation enthalpy -1536.8 kJ/mol (298 K).", "Measured: formation enthalpy -1536.8 kJ/mol, or -1.991 eV/atom (298 K).", "Measured: volume 10.36 Å³/atom (30 K, diffraction)."], "structure": {"cell": {"a": 6.811, "b": 13.407, "c": 7.286, "beta": 92.84}, "sites": [["Na", "4e", 0.1408, 0.0983, 0.5029], ["Na", "4e", 0.3534, 0.6023, 0.2659], ["H", "4e", 0.0025, 0.5316, 0.3435], ["H", "4e", 0.0525, 0.7264, 0.6504], ["H", "4e", 0.4478, 0.2335, 0.5227], ["H", "4e", 0.4864, 0.5939, 0.6172], ["P", "4e", 0.1759, 0.1298, 0.9859], ["P", "4e", 0.329, 0.6314, 0.8557], ["O", "4e", 0.0741, 0.0971, 0.1651], ["O", "4e", 0.0792, 0.2313, 0.9224], ["O", "4e", 0.1478, 0.0515, 0.8373], ["O", "4e", 0.1987, 0.5723, 0.9754], ["O", "4e", 0.2488, 0.725, 0.7653], ["O", "4e", 0.3906, 0.1542, 0.0325], ["O", "4e", 0.406, 0.5568, 0.7057], ["O", "4e", 0.4776, 0.1596, 0.5213]], "relaxed_in": "r²SCAN", "before_relaxation": {"source": "a measured one from the Crystallography Open Database", "space_group": "P2_1/c", "cell": {"a": 6.808, "b": 13.491, "c": 7.331, "beta": 92.88}, "sites": [["Na", "4e", 0.1387, 0.0995, 0.4987], ["Na", "4e", 0.3541, 0.6053, 0.2673], ["H", "4e", 0.0074, 0.529, 0.3457], ["H", "4e", 0.0544, 0.7262, 0.6527], ["H", "4e", 0.4492, 0.2335, 0.5236], ["H", "4e", 0.4872, 0.5945, 0.621], ["P", "4e", 0.1725, 0.1301, 0.9877], ["P", "4e", 0.3304, 0.6307, 0.8576], ["O", "4e", 0.0686, 0.096, 0.1607], ["O", "4e", 0.0779, 0.2304, 0.9204], ["O", "4e", 0.1477, 0.0524, 0.8385], ["O", "4e", 0.2026, 0.5727, 0.9756], ["O", "4e", 0.2475, 0.7228, 0.7672], ["O", "4e", 0.3887, 0.1529, 0.0328], ["O", "4e", 0.4081, 0.5568, 0.7093], ["O", "4e", 0.4777, 0.1606, 0.5223]]}}, "notes_on_the_results": {"notes": ["Through its 6 O, Na1 shares edges with 3 Na, and corners with 1 Na (Na–O–Na 108°) and 6 P. Through its 7 O, Na2 shares edges with 2 Na and 1 P, and corners with 1 Na and 5 P. Through its 4 O, P1 shares corners with 6 Na. Through its 4 O, P2 shares an edge with 1 Na, and corners with 5 Na.", "Learned potentials relaxed some other structures of this formula and put them higher, and DFT didn't calculate them, so one may still be lower. Of those with another symmetry than this one, the nearest is in space group P-1, and is estimated to lie about 35 meV per atom higher.", "The relaxed crystal is itself among the listed phases, one from the Materials Project, and the Materials Project or the COD lists a sample in its space group.", "No moments survive from a start with parallel spins.", "The band gap is indirect, from the zone-boundary point k = (0.5, 0, 0) to Γ. The least direct gap lies at Γ. Here k is in the reciprocal axes of the conventional cell."]}, "run_times": {"relaxation_and_ground_state": ["The learned potential PET-MAD, first guess at the structure, which DFT may not use (64 atoms): 21 s on 4 vCPUs (AMD EPYC).", "r²SCAN single point, 2 runs (64 atoms): 19 s (16 k-points, spin-polarised) and 20 s (60 k-points) on 16 vCPUs (AMD EPYC).", "r²SCAN relaxation (64 atoms, 16 k-points, 7 steps): 27 s on 16 vCPUs (AMD EPYC).", "r²SCAN single point with band energies, 2 runs (64 atoms, 16 k-points): 22 s (bands at 28 k-points) and 45 s (bands at 81 k-points) on 16 vCPUs (AMD EPYC).", "Together these used 37 vCPU-minutes."]}}